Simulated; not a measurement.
{"material": "HfO2 with La on 6.25% of the cation sites, Sc on 6.25% of the cation sites and compensating vacancies on 3.12% of the O sites, stress-free", "series": ["HfO2 with 2 La on cation sites, 2 X on cation sites and 2 anion vacancies, in a cell of 32 formula units, stress-free: the element X changes", "Fluorite oxides with 2 La on cation sites, 2 Sc on cation sites and 2 anion vacancies, in a cell of 32 formula units, stress-free: the host changes", "HfO2 with n La on cation sites, n Sc on cation sites and n anion vacancies, in a cell of 32 formula units, stress-free: the number n changes", "HfO2 with 2 X on cation sites, 2 Sc on cation sites and 2 anion vacancies, in a cell of 32 formula units, stress-free: the element X changes"], "method": "Plane-wave PAW DFT in our DFT code, with static nuclei, in a neutral periodic cell of 32 formula units, Hf28La2Sc2O62. Structures were searched with the learned potential PET-MAD, which also proposed the steps, and relaxed on r²SCAN+rVV10's forces at the k-point (¼, ¼, ¼). Values in r²SCAN, PBEsol and LDA are each relaxed again in that functional, on its own lattice, and HSE06's are single points on the r²SCAN+rVV10 structures. Energies, gaps and charges are taken on four k-points that include Γ, after a search for lower electronic states, which also tries spin in the main method, and in the others if the gap is narrow. A gap is between the last filled and the first empty level there, a defect's included. The smooth cutoff is centred at 570 eV, or 510 eV in HSE06. The cell's edges are free and its angles held. The polar phase's long axis is a, its polar and spacer layers alternate along b, and its polar axis is c. Space groups are those of the pure oxides. The starting state was tested for a plateau by relaxing its atoms further, towards 0.001 eV/Å, and then its cell if they moved, and any fall of over 0.5 meV per formula unit was kept. The reversed states and any minimum on a route weren't tested so. The cations are in one fixed quasi-random arrangement. Coordinations are Hoppe's effective ones, with their weighted bond lengths. The dopants' and vacancies' sites aren't searched again in the reversed state, so it can differ in energy. Uniform reversal is a climbing elastic band on which the rows of anions along c are held in step, as is the ions' net shift along a and b. The atoms are otherwise free. A barrier is its top over the starting state. That top wasn't tested for a second unstable direction, so a lower way may lie beside it. The polarisation is half the charge that a reversal moves along c, by Berry phases. Those phases, and the images' and the reversed state's energies, are at (¼, ¼, ¼). The steepest slope is the field along c at which the band's own path would run downhill throughout. Nothing is relaxed in a field, so it only estimates the intrinsic coercive field. Real films switch by nuclei and moving walls, at lower fields. The free path holds no atoms, and its barrier depends on the cell's size. It was searched with PET-MAD, on which its way between the saddles rests. The other methods have only the saddle that is highest in the main one.", "known_errors": ["The checks against measurements give mean differences, for r²SCAN+rVV10 unless another method is named. Our marks were set beforehand. A value's is in brackets, and changes between compositions or stresses have to be within 50% of their size, with 80% going the right way.", "The polarisation by the tetragonal route, against spontaneous ones inferred from Y-doped HfO2 films: 12% off on 3 values (mark 20%). This met our marks.", "That polarisation, against √3 times the remanent one of (111) HfO2 films with Ce, Y or Zr: 2.1 times as large on 5 values (mark 20%); the changes are 46% off; 2 of 2 go the right way. This missed our marks. A remanent value counts only the part of a film that is polar and switches.", "The steepest slope of a uniform reversal's energy against its polarisation, on the route where it's least, against the coercive fields along c of (111) HfO2 films with Ce, Y or Zr: 7.7 times as large on 5 values (mark 50%). This missed our marks. Films switch by nuclei and moving walls.", "Barriers have no measured values. Other dopants weren't checked, nor the effects of vacancies or strain.", "VASP's r²SCAN+rVV10 differs by 4% on 22 barriers (of 74 meV per formula unit on average).", "In undoped crystals, on 24 barriers (of 106 meV per formula unit on average), the differences from the RPA are 5% for r²SCAN+rVV10, 7% for r²SCAN, 5% for PBEsol, 9% for LDA and 12% for HSE06.", "The free path is searched twice, the second time harder, and the lower sound one is kept. ", "Our DFT code warns that the Berry phases' mesh is coarse, but 2×2×4 k-points changed 15 polarisations by 0.3% at most.", "Another quasi-random arrangement of the dopants changed 48 uniform barriers by 11% on average, and 37 meV per formula unit at most."], "starting_state": {"r²SCAN+rVV10": {"a_b_c_A": [5.249, 5.035, 5.094], "volume_per_cation_site_A3": 33.66, "by_element": {"La": {"coordination": 6.3, "bond_A": 2.395, "bader_charge_e": 2.12}, "Hf": {"coordination": 6.5, "bond_A": 2.124, "bader_charge_e": 2.72}, "Sc": {"coordination": 6.8, "bond_A": 2.165, "bader_charge_e": 2.14}, "O": {"coordination": 3.3, "bond_A": 2.132, "bader_charge_e": -1.36}}, "mean_anion_shifts_from_fluorite_A": {"tetragonal_along_a": 0.334, "polar_along_c": 0.266, "antipolar_along_c": 0.272}}, "gap_eV": {"r²SCAN+rVV10": 3.93, "HSE06": 5.02}}, "uniform_reversal": {"by the tetragonal structure": {"motion": "The threefold oxygens go back through their fluorite sites, and the same layers end polar.", "barrier_meV_per_formula_unit": {"r²SCAN+rVV10": 74.8, "r²SCAN": 74.5, "PBEsol": 65.0, "LDA": 62.4, "HSE06": 65.1}, "polarisation_uC_per_cm2": {"r²SCAN+rVV10": 44.7, "r²SCAN": 43.4, "PBEsol": 45.0, "LDA": 46.9}, "steepest_slope_as_a_field_there_and_back_MV_per_cm": {"r²SCAN+rVV10": [13.8, 10.1], "r²SCAN": [13.9, 10.3], "PBEsol": [12.4, 9.4], "LDA": [12.2, 8.1]}, "reversed_state's_energy_meV_per_formula_unit": {"r²SCAN+rVV10": 45.0, "r²SCAN": 42.3, "PBEsol": 37.3, "LDA": 40.0}, "r²SCAN+rVV10": {"tetragonal_minimum": "none, so the band may pass by other structures", "anions'_mean_travel_against_the_cations_A": 0.498, "effective_charge_of_an_anion_over_that_travel_e": -1.95, "images": {"charge_switched_uC_per_cm2": [0.0, 5.5, 11.3, 17.8, 25.3, 34.0, 44.0, 55.2, 66.4, 72.2, 78.3, 84.0, 89.5], "energy_meV_per_formula_unit": [0.0, 5.8, 20.6, 38.4, 50.9, 57.2, 61.7, 68.9, 74.6, 72.0, 62.5, 50.7, 45.0], "largest_force_left_eV_per_A": 0.04}}, "top": {"r²SCAN+rVV10": {"a_b_c_A": [5.197, 5.088, 5.095], "volume_per_cation_site_A3": 33.68, "by_element": {"La": {"coordination": 6.6, "bond_A": 2.367, "bader_charge_e": 2.12}, "Hf": {"coordination": 6.5, "bond_A": 2.133, "bader_charge_e": 2.73}, "Sc": {"coordination": 6.0, "bond_A": 2.144, "bader_charge_e": 2.12}, "O": {"coordination": 3.3, "bond_A": 2.141, "bader_charge_e": -1.37}}, "mean_anion_shifts_from_fluorite_A": {"tetragonal_along_a": 0.26, "polar_along_c": -0.096, "antipolar_along_c": -0.071}}, "gap_eV": {"r²SCAN+rVV10": 4.1, "HSE06": 5.21}}}, "with the layers changing roles": {"motion": "The spacer layers turn polar as the polar ones turn into spacers. Halfway is the Pbcn structure, or the tetragonal one where the antipolar shift vanishes.", "barrier_meV_per_formula_unit": {"r²SCAN+rVV10": 63.0, "r²SCAN": 62.7, "PBEsol": 55.7, "LDA": 53.2, "HSE06": 55.5}, "polarisation_uC_per_cm2": {"r²SCAN+rVV10": 44.1, "r²SCAN": 42.6, "PBEsol": 44.2, "LDA": 46.2}, "steepest_slope_as_a_field_there_and_back_MV_per_cm": {"r²SCAN+rVV10": [13.5, 10.8], "r²SCAN": [13.4, 11.2], "PBEsol": [11.8, 10.0], "LDA": [11.4, 9.1]}, "reversed_state's_energy_meV_per_formula_unit": {"r²SCAN+rVV10": 22.9, "r²SCAN": 20.8, "PBEsol": 20.7, "LDA": 23.8}, "antipolar_shift_near_halfway_A": {"r²SCAN+rVV10": 0.07, "r²SCAN": 0.07, "PBEsol": 0.07, "LDA": 0.06}, "r²SCAN+rVV10": {"anions'_mean_travel_against_the_cations_A": 0.491, "effective_charge_of_an_anion_over_that_travel_e": -1.95, "images": {"charge_switched_uC_per_cm2": [0.0, 4.0, 8.8, 13.7, 19.3, 27.6, 41.1, 58.7, 59.9, 63.6, 69.0, 74.2, 79.3, 83.6, 88.2], "energy_meV_per_formula_unit": [0.0, 3.3, 13.1, 26.7, 40.7, 51.7, 58.2, 62.9, 63.0, 62.0, 56.9, 47.2, 35.9, 26.8, 22.9], "largest_force_left_eV_per_A": 0.05}}, "top": {"r²SCAN+rVV10": {"a_b_c_A": [5.195, 5.088, 5.096], "volume_per_cation_site_A3": 33.68, "by_element": {"La": {"coordination": 6.5, "bond_A": 2.382, "bader_charge_e": 2.12}, "Hf": {"coordination": 6.4, "bond_A": 2.129, "bader_charge_e": 2.73}, "Sc": {"coordination": 5.8, "bond_A": 2.125, "bader_charge_e": 2.12}, "O": {"coordination": 3.3, "bond_A": 2.137, "bader_charge_e": -1.37}}, "mean_anion_shifts_from_fluorite_A": {"tetragonal_along_a": 0.272, "polar_along_c": -0.058, "antipolar_along_c": 0.1}}, "gap_eV": {"r²SCAN+rVV10": 4.25, "HSE06": 5.36}}}, "across the cation planes": {"motion": "The threefold oxygens go on through a plane of cations, by the Pbcm structure. That moves charge the opposite way to the other two routes.", "barrier_meV_per_formula_unit": {"r²SCAN+rVV10": 144.4, "r²SCAN": 153.5, "PBEsol": 145.7, "LDA": 141.7, "HSE06": 169.2}, "polarisation_uC_per_cm2": {"r²SCAN+rVV10": 66.1, "r²SCAN": 67.1, "PBEsol": 66.3, "LDA": 66.2}, "steepest_slope_as_a_field_there_and_back_MV_per_cm": {"r²SCAN+rVV10": [17.9, 17.4], "r²SCAN": [18.5, 18.1], "PBEsol": [17.9, 17.7], "LDA": [19.4, 19.1]}, "reversed_state's_energy_meV_per_formula_unit": {"r²SCAN+rVV10": -4.5, "r²SCAN": -4.3, "PBEsol": -4.1, "LDA": -4.5}, "r²SCAN+rVV10": {"anions'_mean_travel_against_the_cations_A": 0.702, "effective_charge_of_an_anion_over_that_travel_e": -2.04, "images": {"charge_switched_uC_per_cm2": [0.0, 6.6, 14.9, 26.7, 44.1, 66.0, 85.8, 103.4, 115.9, 125.2, 132.2], "energy_meV_per_formula_unit": [0.0, 8.0, 37.8, 75.7, 118.5, 144.3, 122.2, 76.4, 32.8, 3.0, -4.5], "largest_force_left_eV_per_A": 0.05}}, "top": {"r²SCAN+rVV10": {"a_b_c_A": [5.28, 4.988, 5.022], "volume_per_cation_site_A3": 33.07, "by_element": {"La": {"coordination": 6.0, "bond_A": 2.41, "bader_charge_e": 2.12}, "Hf": {"coordination": 6.1, "bond_A": 2.109, "bader_charge_e": 2.71}, "Sc": {"coordination": 5.8, "bond_A": 2.124, "bader_charge_e": 2.12}, "O": {"coordination": 3.0, "bond_A": 2.105, "bader_charge_e": -1.36}}, "mean_anion_shifts_from_fluorite_A": {"tetragonal_along_a": 0.33, "polar_along_c": 0.606, "antipolar_along_c": 0.606}}, "gap_eV": {"r²SCAN+rVV10": 3.81, "HSE06": 4.8}}}}, "easiest_uniform_route": {"r²SCAN+rVV10": "with the layers changing roles", "r²SCAN": "with the layers changing roles", "PBEsol": "with the layers changing roles", "LDA": "with the layers changing roles", "HSE06": "with the layers changing roles"}, "lowest_free_path_found": {"search": "PET-MAD relaxed 14 paths, towards 3 reversed states. The one that was kept, by its r²SCAN+rVV10 top, began as the route across the cation planes, taken by single rows of oxygen. It has 9 high summits in PET-MAD, of which r²SCAN+rVV10 refined 1.", "barrier_meV_per_formula_unit": {"r²SCAN+rVV10": 39.5, "r²SCAN": 42.2, "PBEsol": 39.0, "LDA": 38.9, "HSE06": 45.6}, "PET-MAD": {"deepest_well_on_the_way_under_both_polar_states_meV_per_formula_unit": 3}, "r²SCAN+rVV10": {"barrier_eV_per_cell": 1.26, "barrier_over_the_lowest_uniform_one": 0.63, "rows_of_oxygen_at_the_top": {"under a fifth of the way": 6, "on their way": 2, "over four fifths of the way": 0}}, "top": {"r²SCAN+rVV10": {"a_b_c_A": [5.243, 5.017, 5.094], "volume_per_cation_site_A3": 33.5, "by_element": {"La": {"coordination": 6.5, "bond_A": 2.411, "bader_charge_e": 2.12}, "Hf": {"coordination": 6.5, "bond_A": 2.124, "bader_charge_e": 2.72}, "Sc": {"coordination": 6.6, "bond_A": 2.156, "bader_charge_e": 2.13}, "O": {"coordination": 3.3, "bond_A": 2.129, "bader_charge_e": -1.36}}, "mean_anion_shifts_from_fluorite_A": {"tetragonal_along_a": 0.329, "polar_along_c": 0.361, "antipolar_along_c": 0.375}}, "gap_eV": {"r²SCAN+rVV10": 3.61, "HSE06": 4.67}}}, "changes": {"from": "HfO2, stress-free", "the barrier to uniform reversal by the tetragonal structure, in meV per formula unit": {"r²SCAN+rVV10": -10.8, "r²SCAN": -10.1, "PBEsol": -14.8, "LDA": -16.5, "HSE06": -15.1, "methods_agree_on_the_sign": "yes"}, "the barrier to uniform reversal with the layers changing roles, in meV per formula unit": "Not compared, as the two cases' bands pass by different structures halfway.", "the barrier to uniform reversal across the cation planes, in meV per formula unit": {"r²SCAN+rVV10": -23.3, "r²SCAN": -28.5, "PBEsol": -24.8, "LDA": -24.5, "HSE06": -30.9, "methods_agree_on_the_sign": "yes"}, "the barrier on the lowest free path found, in meV per formula unit": {"r²SCAN+rVV10": -21.4, "r²SCAN": -23.2, "PBEsol": -21.0, "LDA": -20.8, "methods_agree_on_the_sign": "yes"}, "the polarisation that reverses by the tetragonal structure, in μC/cm²": {"r²SCAN+rVV10": -9.2, "r²SCAN": -8.8, "PBEsol": -9.4, "LDA": -10.0, "methods_agree_on_the_sign": "yes"}, "the polarisation that reverses across the cation planes, in μC/cm²": {"r²SCAN+rVV10": -2.1, "r²SCAN": -2.2, "PBEsol": -1.4, "LDA": -1.2, "methods_agree_on_the_sign": "yes"}}, "r²SCAN+rVV10_structure_at_the_top_with_the_layers_changing_roles": {"cell_A": [[10.39, 0.0, 0.0], [0.0, 10.176, 0.0], [0.0, 0.0, 10.193]], "fractional_positions": {"La": "0.9930 0.9946 0.0138; 0.4914 0.4978 0.5133", "Hf": "0.0077 0.0027 0.5250; 0.9932 0.2507 0.2631; 0.9923 0.2621 0.7793; 0.0089 0.4999 0.0293; 0.0156 0.4986 0.5140; 0.9895 0.7549 0.2690; 0.0124 0.7287 0.7529; 0.2471 0.0072 0.2722; 0.2464 0.9973 0.7749; 0.2633 0.2604 0.0315; 0.2399 0.2444 0.5252; 0.2488 0.4992 0.7770; 0.2657 0.7588 0.0285; 0.2499 0.7570 0.5219; 0.5149 0.9965 0.0152; 0.5062 0.9951 0.5316; 0.5106 0.2308 0.2521; 0.4869 0.2535 0.7675; 0.5065 0.5074 0.0204; 0.4910 0.7613 0.2780; 0.7453 0.9986 0.2797; 0.7434 0.0188 0.7572; 0.7503 0.2633 0.0245; 0.7626 0.2620 0.5284; 0.7438 0.4993 0.2754; 0.7441 0.5096 0.7719; 0.7430 0.7428 0.0258; 0.7612 0.7560 0.5299", "Sc": "0.2407 0.5171 0.2592; 0.4870 0.7477 0.7635", "O": "0.1518 0.1324 0.1415; 0.0949 0.1422 0.3948; 0.1588 0.0998 0.6255; 0.0952 0.1135 0.8586; 0.1073 0.3774 0.1509; 0.1812 0.4025 0.4106; 0.0987 0.3619 0.6404; 0.1505 0.3610 0.8968; 0.1513 0.6253 0.1211; 0.0964 0.6404 0.3893; 0.1474 0.6170 0.6369; 0.0920 0.5954 0.8725; 0.1163 0.8717 0.1634; 0.1531 0.8989 0.4073; 0.1056 0.8640 0.6405; 0.1476 0.8543 0.8887; 0.4056 0.1308 0.1216; 0.3480 0.1775 0.3703; 0.4025 0.1334 0.6302; 0.3401 0.1371 0.8826; 0.3639 0.3837 0.1619; 0.3455 0.3695 0.6486; 0.4001 0.3813 0.8986; 0.4099 0.6456 0.1318; 0.3460 0.6471 0.3790; 0.3810 0.6368 0.6441; 0.3453 0.6270 0.8936; 0.3573 0.8909 0.1499; 0.3963 0.8978 0.3955; 0.3562 0.8841 0.6436; 0.4062 0.8807 0.8985; 0.6505 0.1194 0.1379; 0.5883 0.0979 0.3753; 0.6492 0.1268 0.6227; 0.5942 0.1316 0.8822; 0.6061 0.3656 0.1403; 0.6470 0.3570 0.3889; 0.6147 0.3706 0.6625; 0.6526 0.3953 0.9056; 0.6599 0.5992 0.1256; 0.6000 0.6187 0.3614; 0.6525 0.6285 0.6361; 0.6011 0.6420 0.8926; 0.6008 0.8621 0.1390; 0.6495 0.8633 0.3980; 0.6116 0.8805 0.6545; 0.6982 0.9066 0.9135; 0.8877 0.1415 0.1442; 0.8424 0.1313 0.3914; 0.9023 0.1394 0.6375; 0.8429 0.1470 0.8812; 0.8572 0.3856 0.1471; 0.9065 0.3781 0.3975; 0.8563 0.3906 0.6493; 0.8963 0.3959 0.8982; 0.9039 0.6360 0.1301; 0.8443 0.6339 0.3834; 0.9040 0.6323 0.6228; 0.8529 0.6742 0.8727; 0.8464 0.8714 0.1525; 0.8994 0.8813 0.4015; 0.8640 0.8839 0.6647"}}, "run_times": ["tighter r²SCAN+rVV10 relaxations of the phases in our DFT code, 14 runs (94 atoms): 68 to 311 s each on 8 vCPUs (AMD EPYC, Intel Xeon).", "one route's r²SCAN+rVV10 relaxations and elastic bands in our DFT code, with starts and steps from PET-MAD, 3 runs (94 atoms): 985 to 3,931 s each on 8 vCPUs (AMD EPYC, Intel Xeon).", "a search for paths with PET-MAD, and its r²SCAN+rVV10 saddles in our DFT code, 2 runs (94 atoms): 1,920 to 2,289 s each on 16 vCPUs (Intel Xeon).", "r²SCAN+rVV10 single points in our DFT code, with a search for lower electronic states and Bader charges (94 atoms): 3,253 s on 8 vCPUs (Intel Xeon).", "the phases, bands and saddle relaxed again in r²SCAN, in our DFT code, with steps from PET-MAD (94 atoms): 2,214 s on 8 vCPUs (AMD EPYC).", "tighter r²SCAN relaxations of the phases in our DFT code (94 atoms): 534 s on 8 vCPUs (Intel Xeon).", "r²SCAN single points in our DFT code, with a search for lower electronic states (94 atoms): 1,678 s on 8 vCPUs (Intel Xeon).", "the phases, bands and saddle relaxed again in PBEsol, in our DFT code, with steps from PET-MAD (94 atoms): 2,372 s on 8 vCPUs (Intel Xeon).", "tighter PBEsol relaxations of the phases in our DFT code (94 atoms): 667 s on 8 vCPUs (Intel Xeon).", "PBEsol single points in our DFT code, with a search for lower electronic states (94 atoms): 158 s on 8 vCPUs (AMD EPYC).", "the phases, bands and saddle relaxed again in LDA, in our DFT code, with steps from PET-MAD (94 atoms): 1,869 s on 8 vCPUs (AMD EPYC).", "tighter LDA relaxations of the phases in our DFT code (94 atoms): 176 s on 8 vCPUs (AMD EPYC).", "LDA single points in our DFT code, with a search for lower electronic states (94 atoms): 351 s on 8 vCPUs (Intel Xeon).", "HSE06 single points in our DFT code, with a search for lower electronic states (94 atoms): 3,334 s on 16 vCPUs (AMD EPYC).", "r²SCAN+rVV10 single points in our DFT code, with a search for lower electronic states and Berry phases (94 atoms): 4,175 s on 8 vCPUs (AMD EPYC 9755).", "r²SCAN single points in our DFT code, with a search for lower electronic states and Berry phases (94 atoms): 2,752 s on 8 vCPUs (AMD EPYC).", "PBEsol single points in our DFT code, with a search for lower electronic states and Berry phases (94 atoms): 513 s on 8 vCPUs (AMD EPYC).", "LDA single points in our DFT code, with a search for lower electronic states and Berry phases (94 atoms): 1,801 s on 8 vCPUs (Intel Xeon).", "r²SCAN+rVV10 single points in our DFT code, with a search for lower electronic states, 2 runs (94 atoms): 323 to 495 s each on 8 vCPUs (AMD EPYC 9755, Intel Xeon)."]}